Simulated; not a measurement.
{"formula": "K2Si4O9", "space_group": "P6_3/m", "property": "relaxed structure and ground state", "method": {"name": "B3LYP", "program": "dft", "in_general": "The crystal is relaxed with density functional theory in a plane-wave PAW code, using B3LYP, a hybrid functional that was fitted to molecules, with a fifth of exact exchange, with spin. DFT starts from a learned potential's guess (PET-MAD or PET-OMat) where that lies near the starting structure, and from the starting structure too where the guess goes far. A few collinear magnetic orders are tried wherever a moment survives, and the relaxation keeps the starting symmetry unless such an order lowers it. All this is at 0 K, for perfectly ordered crystals, without zero-point energy, spin–orbit coupling, a Hubbard U or long-range dispersion forces. Here r²SCAN relaxes each crystal first and searches its magnetic orders. B3LYP then relaxes it again on a coarser k-mesh, and its energy is corrected to the usual mesh by the change that r²SCAN shows between the two. In HSE06, where we tested it, that leaves an error of about 2 meV per atom in an insulator, and up to 20 in a metal. Where both functionals give a crystal no moments and a gap of over 0.15 eV, and r²SCAN shows that the coarser mesh displaces its structure, that is corrected in the same way."}, "values": {"volume_Å3_per_atom": 12.37, "density_g_per_cm3": 2.99, "formation_energy_eV_per_atom": -2.812, "band_gap_eV": 6.79, "least_direct_gap_eV": 7.15, "magnetic_order": "none"}, "structure": {"cell": {"a": 6.69, "c": 9.578}, "sites": [["K", "4f", "1/3", "2/3", 0.0602], ["Si", "2b", 0, 0, 0], ["Si", "6h", 0.3665, 0.1353, 0.25], ["O", "6h", 0.4955, 0.4199, 0.25], ["O", "12i", 0.0296, 0.7961, 0.6066]], "relaxed_in": "B3LYP", "starting_structure": "a measured one from the Crystallography Open Database", "before_relaxation": {"space_group": "P6_3/m", "cell": {"a": 6.612, "c": 9.51}, "sites": [["K", "4f", "1/3", "2/3", 0.0578], ["Si", "2b", 0, 0, 0], ["Si", "6h", 0.3653, 0.1319, 0.25], ["O", "6h", 0.4915, 0.4181, 0.25], ["O", "12i", 0.023, 0.7909, 0.6061]]}}, "measured": ["Measured at an unlisted temperature: a = 6.612 Å and c = 9.510 Å (Swanson and Prewitt, American Mineralogist 68, 581, 1983; COD 9000877). That crystal was made under high pressure. The relaxed volume is 3.1% larger. In the measured cell, the relaxed fractional coordinates put every atom within 0.04 Å of its measured place."], "notes_on_the_results": {"notes": ["Relaxed K₂Si₄O₉: space group P6_3/m, 30 atoms in the primitive cell, 12.37 Å³ per atom, 2.99 g/cm³", "Neighbours: K has 12 O at 2.86 to 3.34 Å [3 more O at 4.00 Å]. Si1 has 6 O at 1.79 Å [SiO₆ octahedron]. Si2 has 4 O (2 at 1.60, 1 at 1.65 and 1 at 1.66 Å) [SiO₄ tetrahedron, angles 104 to 119°]. O1 has 2 Si at 1.65 and 1.66 Å (135° apart) and 4 K (2 at 3.00 and 2 at 3.34 Å). O2 has 2 Si at 1.60 and 1.79 Å (143° apart) and 2 K at 2.86 and 3.03 Å. The shortest Si–Si distance is 3.06 Å, K–Si 3.46 Å and K–K 3.64 Å.", "Formation energy: −2.812 eV per atom, from bcc K (space group Im-3m), Si (space group Fd-3m) and O₂ molecules.", "Magnetism: no moments.", "r²SCAN had relaxed the crystal to 12.04 Å³ per atom.", "Band gap (B3LYP): 6.79 eV, indirect, from M to Γ. The least direct gap is 7.15 eV, at Γ. On this structure r²SCAN's gap is 5.39 eV, and its least direct gap is 5.73 eV."]}, "run_times": {"this_calculation": ["The learned potential PET-MAD, first guess at the structure, which DFT may not use (30 atoms): 11 s on 4 vCPUs (AMD EPYC).", "r²SCAN single point, 2 runs (30 atoms): 6 s (18 k-points) and 12 s (48 k-points, spin-polarised) on 4 vCPUs (AMD EPYC).", "r²SCAN single point, 2 runs (30 atoms, 144 k-points): 6 to 7 s each on 16 vCPUs (AMD EPYC).", "r²SCAN relaxation (30 atoms, 48 k-points, 4 steps): 14 s on 4 vCPUs (Intel Xeon 6975P-C).", "B3LYP relaxation (30 atoms, 18 k-points, 6 steps): 85 s on 16 vCPUs (AMD EPYC).", "r²SCAN single point with band energies (30 atoms, 48 k-points, bands at 38 k-points): 6 s on 16 vCPUs (AMD EPYC).", "r²SCAN single point with band energies (30 atoms, 48 k-points, bands at 10 k-points): 10 s on 4 vCPUs (AMD EPYC).", "B3LYP single point with band energies (30 atoms, 18 k-points, bands at 1 k-point): 16 s on 16 vCPUs (AMD EPYC).", "Together these used 36 vCPU-minutes."]}}